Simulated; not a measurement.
{"formula": "BiInSe2", "space_group": "R3m", "property": "Raman spectrum", "method": {"name": "harmonic modes at Γ, from force constants by displacements in r²SCAN+rVV10, and Born charges and Raman tensors by perturbation theory in r²SCAN, with Placzek's formula for a powder's areas at 532 nm and 300 K, off resonance", "program": "The DFT code, with our own scripts for the modes, their symmetries and their areas", "known_error": "In our tests on 40 insulators, half of 110 measured Raman lines were met within 1.4%, and nine in ten within 7%."}, "notes": ["Strongest means of largest area. Widths aren't calculated, and a narrow line may stand taller.", "Only a few kinds of bond are examined in naming a mode's motion, so it may also stretch others.", "The vibrations are calculated without spin–orbit coupling, which can shift them with such heavy atoms.", "Stability away from Γ wasn't calculated.", "The remaining notes are on the crystal's structure and ground state.", "The ground state's two gaps alone don't show whether spin–orbit coupling has inverted the bands.", "Without spin–orbit coupling, the gap in r²SCAN+rVV10 of a compound of Pb, Bi or Po can be far wider than the real one, as it is in PbTe and Bi₂Te₃.", "With spin–orbit coupling a gap in r²SCAN+rVV10 is usually too narrow, unless the bands are inverted, so it needn't be nearer the real one than the gap without."], "caution": "Some of these results are doubtful; see the notes after them.", "values": {"lines_allowed_by_symmetry": 6, "strongest_line_cm-1": null, "strongest_line_percent_of_area": null, "strongest_line_efficiency_1e-9_per_cm_per_sr": null, "total_efficiency_1e-9_per_cm_per_sr": null, "lines": [{"frequency_cm-1": 49, "symmetry": "E", "area_percent_of_strongest": null, "kinetic_energy_and_motion": "In 64%, Bi 33%"}, {"frequency_cm-1": 71, "symmetry": "A1", "area_percent_of_strongest": null, "kinetic_energy_and_motion": "In 67%, Se 31%"}, {"frequency_cm-1": 77, "symmetry": "E", "area_percent_of_strongest": null, "kinetic_energy_and_motion": "Se 68%, Bi 21%; stretches Bi–Se"}, {"frequency_cm-1": 126, "symmetry": "E", "area_percent_of_strongest": null, "kinetic_energy_and_motion": "Se 97%"}, {"frequency_cm-1": 130, "symmetry": "A1", "area_percent_of_strongest": null, "kinetic_energy_and_motion": "Se 69%, Bi 28%; stretches Bi–Se"}, {"frequency_cm-1": 155, "symmetry": "A1", "area_percent_of_strongest": null, "kinetic_energy_and_motion": "Se 67%, Bi 27%; stretches Bi–Se"}], "optical_modes_by_where_symmetry_allows_them": {"Raman and infrared": "3A1 + 3E"}, "mean_electronic_permittivity": 18.96}, "structure": {"cell": {"a": 4.157, "c": 23.44}, "sites": [["Bi", "3a", 0, 0, 0], ["In", "3a", 0, 0, 0.1759], ["Se", "3a", 0, 0, 0.4023], ["Se", "3a", 0, 0, 0.5879]], "relaxed_in": "r²SCAN+rVV10", "starting_structure": "a calculated one from the Alexandria database"}, "ground_state": {"method": "r²SCAN+rVV10", "program": "dft", "energy_above_hull_meV_per_atom": 115, "magnetic_order": "none"}, "notes_on_the_results": {"notes": ["In r²SCAN+rVV10 the least direct gap is only 0.53 eV, under our limit of 0.7 eV, below which a response of third order depends strongly on the gap, and may not be converged. So the lines' areas are unsettled, and nothing that rests on them counts as a value.", "Its lines under 50 cm⁻¹ aren't counted among the strongest, in the shares or in the efficiencies. They lie close to the laser's own line, and their areas go nearly as the inverse square of an unsure frequency. As calculated, and in percent of the strongest line above 50 cm⁻¹, the area is 41 at 49 cm⁻¹.", "By the unsettled areas, the line of largest area above 50 cm⁻¹, at 71 cm⁻¹ and of symmetry A1, has an efficiency of 131544 × 10⁻⁹ per cm and steradian, and 35% of the area of all the transverse lines above 50 cm⁻¹. Together, they have 380371 × 10⁻⁹ per cm and steradian.", "The line at 155 cm⁻¹ is 82% as strong as the strongest, so a small error could make them change places.", "In the vibration at 71 cm⁻¹, with the largest move of an atom taken as 0.1 Å, the first-order changes of length include −0.02 to +0.03 Å for Bi–Se (2.89 to 3.03 Å long).", "For the three strongest lines above 50 cm⁻¹ by the unsettled areas, the sites with at least 15% of the kinetic energy are: In (67%) and Se1 (21%) in the A1 line at 71 cm⁻¹; Se1 (61%) and Bi (27%) in the A1 line at 155 cm⁻¹; Se1 (58%) and Se2 (39%) in the E line at 126 cm⁻¹. An element's sites are numbered in the structure's order.", "With a least direct gap of only 0.53 eV in r²SCAN+rVV10, the Raman strengths are rough, and in our test a gap of 1.2 eV gave ZnO the wrong strongest line. They grow fast as a gap narrows, so any error in the gap shows in them, and a laser of 2.33 eV that is near the real gap, or above it, gives other strengths, by resonance.", "Polar modes are given at their transverse frequencies, with only the Raman area that is scattered within about 15 cm⁻¹ of those. Their longitudinal and oblique waves scatter at other frequencies, up to 165 cm⁻¹, and are left out of the lines, the total and the shares.", "The remaining notes are on the crystal's structure and ground state.", "Another structure of this formula, one built by analogy with a form of TlBiSe₂, in space group R-3m, lies 26 meV per atom below the crystal."]}, "run_times": {"this_property": ["r²SCAN+rVV10 finite-difference Γ-point phonons with their ground state (4 atoms, 392 k-points): 29 s on 16 vCPUs (AMD EPYC).", "r²SCAN DFPT permittivity and Born charges with their ground state (4 atoms, 392 k-points, further k-points of its own for the field's response): 32 s on 16 vCPUs (AMD EPYC).", "r²SCAN DFPT Raman tensors and χ⁽²⁾ with their ground state (4 atoms, 6×6×6 k-mesh, 10×10×10 k-mesh for the density and further k-points of its own for the field's response): 3.6 min on 16 vCPUs (Intel Xeon).", "Together these used 74 vCPU-minutes."]}}